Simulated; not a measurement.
{"formula": "Mg3Pd2Ga4", "space_group": "C2/m", "property": "relaxed structure and formation energy", "method": {"name": "r²SCAN", "program": "dft", "known_error": "On alloys and other crystals with few anions or none in our tests, it missed measured formation enthalpies by 0.05 eV per atom and volumes by 1.5% on average. Its competing phases and elements may have used any of our builds. Put on one zero, their energies agreed within 0.13 meV per atom in nine of ten, but about one magnetic run in fifty ended in another state."}, "notes": ["A learned potential took the relaxation's first steps, and DFT finished it. No distortion of lower symmetry was looked for, except any that an order of spins or orbitals brings, so the crystal may be unstable against one.", "The hull is built from a list of measured and predicted phases of these elements, in the same method. Most of those were relaxed by a learned potential and then loosely by DFT, which in a few left the potential's cell as it was.", "In our tests the cohesive energies of 22 transition metals missed by 0.4 eV per atom on average, and a compound carries its elements' errors in proportion.", "The states at the Fermi level are averaged over about 0.1 eV.", "A label such as Mg1 counts that element's sites, in the structure's order.", "The formation energy is relative to hcp Mg, fcc Pd (ferromagnetic in r²SCAN, unlike the real metal; the moments lower that metal by about 10 meV per Pd atom) and α-Ga.", "Our list of phases has no other structure of this formula, so none was compared."], "structure": {"cell": {"a": 9.833, "b": 4.344, "c": 8.178, "beta": 119.76}, "sites": [["Mg", "2a", 0, 0, 0], ["Mg", "4i", 0.3377, 0, 0.3285], ["Pd", "4i", 0.3894, 0, 0.7233], ["Ga", "4i", 0.0864, 0, 0.4176], ["Ga", "4i", 0.3086, 0, 0.9706]], "relaxed_in": "r²SCAN", "before_relaxation": {"source": "a calculated one from the Alexandria database", "space_group": "C2/m", "cell": {"a": 9.873, "b": 4.54, "c": 8.054, "beta": 119.94}, "sites": [["Mg", "2a", 0, 0, 0], ["Mg", "4i", 0.3364, 0, 0.331], ["Pd", "4i", 0.3901, 0, 0.7189], ["Ga", "4i", 0.0795, 0, 0.4085], ["Ga", "4i", 0.3032, 0, 0.9663]]}}, "values": {"formation_energy_eV_per_atom": -0.451, "energy_above_hull_meV_per_atom": 8, "cohesive_energy_eV_per_atom": 3.19, "band_gap_eV": 0.0, "states_at_fermi_level_per_eV_per_atom": 0.31, "unenhanced_sommerfeld_coefficient_mJ_per_K2_per_mol_of_atoms": 0.74, "density_g_per_cm3": 6.18, "volume_Å3_per_atom": 16.85, "magnetic_order": "none", "dimensions_of_bonding": 3, "is_polar": false, "nearest_neighbours_Å": {"Pd–Ga": 2.51, "Mg–Ga": 2.8}, "neighbours": {"Mg1": "8 Ga (4 at 2.80, 2 at 3.08 and 2 at 3.16 Å), 4 Pd at 2.93 Å and 2 Mg at 3.06 Å", "Mg2": "8 Ga at 2.80 to 3.08 Å, 4 Pd (1 at 2.92, 2 at 2.99 and 1 at 3.01 Å) and 2 Mg at 3.03 and 3.06 Å", "Pd": "5 Ga (1 at 2.51, 2 at 2.52 and 2 at 2.78 Å) and 6 Mg at 2.92 to 3.01 Å", "Ga1": "3 Pd (2 at 2.52 and 1 at 2.78 Å), 1 Ga at 2.64 Å and 6 Mg (2 at 2.84, 1 at 2.90 and 3 at 3.08 Å)", "Ga2": "2 Pd at 2.51 and 2.78 Å, 2 Ga at 2.61 Å and 6 Mg (3 at 2.80, 2 at 3.05 and 1 at 3.16 Å)"}, "shortest_distances_of_other_pairs_Å": {"Pd–Pd": 3.93}, "lowest_mixture_of_other_formulas": [{"formula": "Mg2PdGa3", "space_group": "P6_3/mmc", "share_of_atoms": 0.5, "formation_energy_eV_per_atom": -0.386, "structure_is_from": "Alexandria"}, {"formula": "Mg2Pd2Ga3", "space_group": "C2/m", "share_of_atoms": 0.389, "formation_energy_eV_per_atom": -0.54, "structure_is_from": "Alexandria"}, {"formula": "Mg2PdGa", "space_group": "P6_3/mmc", "share_of_atoms": 0.111, "formation_energy_eV_per_atom": -0.504, "structure_is_from": "OQMD"}], "energy_above_that_mixture_meV_per_atom": 8}, "notes_on_the_results": {"notes": ["The relaxed crystal is itself among the listed phases, one from Alexandria.", "No moments survive from a start with parallel spins."]}, "run_times": {"relaxation_and_ground_state": ["The learned potential PET-MAD, first guess at the structure, which DFT may not use (9 atoms): 14 s on 4 vCPUs (Intel Xeon).", "r²SCAN single point, 2 runs (9 atoms): 12 s (240 k-points, light settings) and 14 s (72 k-points, spin-polarised) on 4 vCPUs (AMD EPYC).", "r²SCAN single point, 2 runs (9 atoms): 6 s (240 k-points, spin-polarised, light settings) and 12 s (648 k-points) on 16 vCPUs (AMD EPYC).", "r²SCAN relaxation, 2 runs (9 atoms): 13 s (240 k-points, 7 steps) and 16 s (648 k-points, 4 steps) on 16 vCPUs (AMD EPYC).", "r²SCAN single point with band energies (9 atoms, 324 k-points, bands at 414 k-points): 15 s on 16 vCPUs (AMD EPYC).", "Together these used 19 vCPU-minutes."]}}